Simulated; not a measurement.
{"formula": "PuPt", "space_group": "Cmcm", "property": "orbital make-up of the electronic states", "method": {"name": "r²SCAN, with Löwdin's projections of the states", "program": "our DFT code", "known_error": "In our tests on 61 crystals, our DFT code and VASP agreed within 0.05 eV on a centre and 1 point on a share nine times in ten, but another choice of orbitals often changes a share by 10 to 60% of itself, and typically moves a centre by 0.1 eV, or by 0.3 for an early metal's d and 0.7 for a metal's p."}, "notes": ["Our DFT code projects the states on free atoms' orbitals, made orthogonal by Löwdin's method, and our own script averages over energy, so counts and shares are approximate.", "A shell's centre is the mean energy of the middle 80% of its filled states, over all its element's atoms, and its marks are the means around their 10% and 90% points. Its count includes its share of the bonds, so a formally empty shell has one too.", "Energies are from the Fermi level, and states are counted down to −12 eV, or −17 for Pu 6d. A shell may have gaps between its marks, so its centre is a mean and needn't be a level. Weight in a distant band can pull a mark far out, and the centre too.", "In reality the 5f states of Pu are much changed by spin–orbit coupling and by correlation, which are left out, so their figures are only a rough guide.", "Densities of states are of both spins, and are converged to about 5%, except beside narrow peaks and in dips. Those at the Fermi level are averaged over about 0.1 eV, so beside a steep edge they take in its tail.", "The rest of the states lies in shells that aren't named, such as most elements' outer s, or in no orbital, as between the atoms. Most metals' empty p shells aren't projected on, so their neighbours' counts and shares take in part of that weight.", "The d shell of Pu is wide enough to take in part of the neighbours' states, so its weight in the filled states and at the Fermi level can be too high.", "These states are calculated without spin–orbit coupling, which would split Pt 5d.", "The remaining notes are on the crystal's structure and ground state.", "A partly filled 5f shell has several states in r²SCAN, and a calculation can end in one that is up to 0.1 eV per atom above the lowest, with another gap and another ranking of the magnetic orders. In our tests, r²SCAN's volumes for metals with moments on plutonium ran from 6% too small to 10% too large.", "The ground state's moments on plutonium are the spins alone, without the orbital moments that spin–orbit coupling brings. The real moments on plutonium, and their order, may be quite different, and in many such metals they vanish.", "DFT can miss strong correlation in the 5f bands of plutonium, so the real states at the Fermi level may be quite different.", "r²SCAN can give a metal moments that are too large, or that the real one lacks, and can choose the wrong order."], "caution": "The crystal's structure or ground state is in some doubt; see the notes after the results.", "values": {"filled_shells": {"Pu 6d": {"electrons_per_atom": 2.2, "centre_eV": -3.01, "lower_mark_eV": -5.1, "upper_mark_eV": -0.4}, "Pu 5f": {"electrons_per_atom": 5.3, "centre_eV": -0.95, "lower_mark_eV": -2.3, "upper_mark_eV": -0.4}, "Pt 5d": {"electrons_per_atom": 8.9, "centre_eV": -3.57, "lower_mark_eV": -4.7, "upper_mark_eV": -2.3}}, "states_at_the_fermi_level_per_eV_per_atom": 0.85, "mean_states_per_eV_per_atom_in_ranges_from_the_fermi_level": {"−1.5 to 0 eV": 1.92, "−0.3 to 0 eV": 0.98, "0 to 0.3 eV": 0.71, "0 to 1.5 eV": 1.19}, "shares_at_the_fermi_level_percent": {"Pu 5f": 45, "Pu 6d": 34, "Pt 5d": 9, "the rest": 13}, "states_at_the_fermi_level_per_eV_per_atom_of_its_element": {"Pu 6d": 0.58, "Pu 5f": 0.76, "Pt 5d": 0.15}}, "structure": {"cell": {"a": 3.883, "b": 10.869, "c": 4.392}, "sites": [["Pu", "4c", 0, 0.1375, 0.25], ["Pt", "4c", 0, 0.4102, 0.25]], "relaxed_in": "r²SCAN", "starting_structure": "a calculated one from the Materials Project"}, "ground_state": {"method": "r²SCAN", "program": "our DFT code", "energy_above_hull_meV_per_atom": 0, "magnetic_order": "antiferromagnetic", "kind_of_order_is_decided_in_this_method": false}, "notes_on_the_results": {"notes": ["Within 1.5 eV of the Fermi level the density of states, per eV and atom and averaged over about 0.1 eV, is highest (3.15) at −0.55 eV. It stays above half of that from −1.48 to −0.38 eV. Within 1.5 eV of the Fermi level it is lowest (0.67) at +0.20 eV.", "The remaining notes are on the crystal's structure and ground state.", "The magnetic order is undecided, since the lowest states are too close to rank with confidence.", "Spin–orbit coupling takes the ground state's density of states at the Fermi level from 0.85 to 1.10 per eV per atom. So large a change may come from a sharp peak, and is then unreliable."]}, "run_times": {"this_property": ["Our DFT code, r²SCAN single point with density of states (8 atoms, 288 k-points, 1,530-point k-mesh for the density of states, spin-polarised): 39 s on 16 vCPUs (AMD EPYC)."]}}